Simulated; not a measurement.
{"formula": "LaSe2I2", "space_group": "P-1", "property": "band gap", "method": {"name": "HSE06, without phonons or spin–orbit coupling, but for the values that name the coupling", "program": "dft", "known_error": "In our tests on 150 semiconductors to which it gave 1 to 4 eV, HSE06 missed the measured gap by 0.3 eV on average, and was up to about 1 eV too narrow in ionic ones."}, "notes": ["HSE06's band edges were sought on its k-mesh, at points where the ground state's bands lie at or near their edges, and where its own levels pointed to a narrower gap. So a place that symmetry doesn't fix is usually taken from those bands, and is only rough.", "The change that spin–orbit coupling makes to the gap is from HSE06 made self-consistent with it.", "Coordinates of k are in the reciprocal axes of the conventional cell."], "structure": {"cell": {"a": 8.043, "b": 8.19, "c": 8.437, "alpha": 119.53, "beta": 116.23, "gamma": 89.81}, "sites": [["La", "2i", -0.0006, 0.1633, 0.3323], ["Se", "2i", 0.0481, 0.7835, 0.0228], ["Se", "2i", 0.2746, 0.0488, 0.1529], ["I", "2i", 0.297, 0.1564, 0.7296], ["I", "2i", 0.2984, 0.5896, 0.6084]], "relaxed_in": "r²SCAN+rVV10", "starting_structure": "a calculated one from the Alexandria database"}, "values": {"band_gap_eV": 2.02, "gap_type": "indirect", "valence_top_at": "zone-boundary point k = (0.5, 0, −0.5)", "conduction_bottom_at": "near k = (0.23, −0.04, 0.11)", "least_direct_gap_eV": 2.06, "least_direct_gap_at": "zone-boundary point k = (0.5, 0, −0.5)", "band_gap_with_spin_orbit_eV": 1.98, "least_direct_gap_with_spin_orbit_eV": 2.03}, "ground_state": {"method": "r²SCAN+rVV10", "program": "dft", "energy_above_hull_meV_per_atom": 77, "band_gap_eV": 1.48, "band_gap_with_spin_orbit_eV": 1.45, "magnetic_order": "none"}, "run_times": {"this_property": ["HSE06 single point with band energies (10 atoms, 48 k-points, bands at 7 k-points): 67 s on 32 vCPUs (Intel Xeon).", "HSE06 single point with band energies (10 atoms, 12 k-points, bands at 2 k-points): 11 s on 16 vCPUs (AMD EPYC).", "HSE06+SOC single point with band energies (10 atoms, 12 k-points, bands at 2 k-points): 1.8 min on 32 vCPUs (Intel Xeon).", "Together these used 97 vCPU-minutes."]}}